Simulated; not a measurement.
{"step": "HCOOH* + Cl* → HCOO* + HCl*", "face": "Rh(211)", "about": "Part of a network of reactions for the thermal atomic layer deposition of Rh on itself. The slab was cut from the crystal at rev-vdW-DF2's lattice (a = 3.811 Å), and is 8.4 Å thick, with its lowest 50% of atoms held. It has (111) terraces three atoms wide, between (100) steps. In rev-vdW-DF2's tests of this slab with Cl, CO and an adatom, a finer k-mesh than the energies' moved an energy of adsorption by up to 0.02 eV (1.3%), a wider cell (where the site was the same) by 0.006 eV (0.4%), and more held layers by 0.03 eV (1.7%), where the percentages are of those energies' mean size. The clean slab has no moment in rev-vdW-DF2, but r²SCAN+rVV10 has a magnetic state that is 2 meV an atom lower, which isn't used.", "method": "Plane-wave PAW DFT in our DFT code. rev-vdW-DF2 made the structures and vibrations, from starts that learned potentials proposed, and r²SCAN+rVV10, optB88-vdW and RPBE are single points on those structures. optB88-vdW is close kin to rev-vdW-DF2, so their agreement shows little, and RPBE has no dispersion, so it binds large fragments too weakly. A star marks what is adsorbed. Each fragment is alone in its cell on a clean face, where a film that grows is crowded and rough. Energies are electronic, with no zero-point energy unless they say so. The slab is Rh72, with its lowest 36 atoms held, in a cell of 1.07 nm² by 25 Å, with a dipole correction. Its k-mesh is 2×2 shifted for structures and 3×3 for energies, which are extrapolated from a Gaussian smearing of 0.2 eV. Each energy had a search for lower electronic states. rev-vdW-DF2's also tested for a magnet, and the other methods have spin only where it found one. Wavenumbers are with the slab held still, so by the reduced mass the stretch of a bond to one of its atoms is too low, by up to about half where that atom is much the lighter. Reactants and products are each at their lowest found, and apart, from runs that aren't among those timed here. Atoms count as bonded within 1.22 times the sum of their covalent radii plus 0.1 Å, and hollows of different stacking aren't told apart.", "search": "The learned potential PET-MAD began 36 scans and 80 guesses with the bonds half made, and refined the lowest, which it also tried at 24 other places. Another learned potential climbed from 32 copies of the lowest tops. DFT tried 1 of the lowest paths, and a lower one may exist. Moves between sites and conformers are taken to be faster than the step. One calculator jumped between all these structures, which is the likely cause of any warning on its trajectory's energy.", "known_errors": ["Against 15 barriers of small molecules on Ru, Rh, Ir and NiAl, derived from measurements (three are those of functionals that match molecular beams, one of them RPBE), the mean absolute error was 0.41 eV (46% of the mean size) in rev-vdW-DF2, 0.50 (55%) in r²SCAN+rVV10, 0.35 (39%) in optB88-vdW and 0.16 (18%) in RPBE. On average rev-vdW-DF2 put the 7 from the gas 0.56 eV (77%) too low, the 5 splittings on the surface 0.29 eV (31%) too low and the 3 recombinations 0.28 eV (22%) too high. In rev-vdW-DF2, 29 differences between them of over 0.2 eV (0.87 on average) were 58% off, and 86% had the right sign. So rev-vdW-DF2 missed our pass mark (0.2 eV and 25%, with differences under 50% off and 85% right in sign). RPBE met it. Trends between faces are barely tested. No measured case had a halogen, a precursor or a large ligand, or was on Mo or a silicide.", "A random 162 steps were searched again on PET-MAD alone, about three times as hard and from another seed. In rev-vdW-DF2 its top was over 0.1 eV lower (about 14% of a typical barrier) in 24, and that much higher in 11. Only 10 of the lower ones were converged saddles that lead to the products, and those were at most 0.5 eV lower.", "As a test of the program alone, VASP made r²SCAN+rVV10 single points on the same structures for 1099 steps of smaller fragments without spin. Its barriers differed from our DFT code's by a mean 0.004 eV (0.6% of their mean size), and by at most 0.03."], "outcome": "The top is a saddle that was converged on DFT's forces, with a negative curvature along its mode. DFT relaxations from its two sides gave the structures before and after it. Those could stop at 0.05 eV/Å, so either may be a shelf and no true minimum.", "top_above_the_reactants_eV": {"r²SCAN+rVV10": 0.92, "optB88-vdW": 0.85, "RPBE": 1.0}, "rates": {"about": "By transition-state theory, at kT/h over the highest in free energy of the top and the two sides, with no tunnelling, diffusion or count of equivalent paths. Where two fragments meet, a constant is per site, and is to be multiplied by both coverages. The adsorbate's atoms vibrate harmonically on a rigid slab, with imaginary modes and those under 50 cm⁻¹ raised to that, which understates the entropy of what is loosely bound.", "°C": [200, 300, 400], "forward": {"rev-vdW-DF2_zero_point_change_to_the_top_eV": -0.11, "rev-vdW-DF2_prefactor_over_the_top_at_300_°C_per_s": "3.0e+12", "log10_rate_constant_per_s": {"rev-vdW-DF2": [4.1, 5.6, 6.7], "r²SCAN+rVV10": [3.8, 5.4, 6.5], "optB88-vdW": [4.5, 6.0, 7.0], "RPBE": [2.9, 4.6, 5.8], "range": [1.6, 1.4, 1.2], "range_without_RPBE": [0.7, 0.6, 0.5]}}}, "in_rev-vdW-DF2": {"apart": {"HCOOH*": "O to 1 Rh", "Cl*": "Cl to 2 Rh", "HCOO*": "O to 1 Rh (×2)"}, "along_the_path": {"before": {"eV_against_the_top_on_the_structures_mesh": -0.22, "parting_O4–H5_Å": 1.04, "forming_H5–Cl6_Å": 1.88, "bonded": "O to 1 Rh (×2); Cl to 1 Rh"}, "top": {"eV_against_the_top_on_the_structures_mesh": 0.0, "parting_O4–H5_Å": 2.29, "forming_H5–Cl6_Å": 1.32, "bonded": "O to 1 Rh (×2); Cl to 1 Rh"}, "after": {"eV_against_the_top_on_the_structures_mesh": -0.01, "parting_O4–H5_Å": 2.53, "forming_H5–Cl6_Å": 1.34, "bonded": "O to 1 Rh (×2); Cl to 1 Rh"}}, "at_the_top": {"bonds_to_the_slab_Å": {"O1–Rh(s)": [2.07], "O4–Rh(s)": [2.08], "Cl6–Rh(s)": [2.58]}, "own_bonds_Å": {"O1–C2": 1.26, "C2–H3": 1.11, "C2–O4": 1.27, "H5–Cl6": 1.32}, "bader_charge_e": -0.51, "bader_charges_e": {"O1": -1.1, "C2": 1.57, "H3": 0.08, "O4": -1.11, "H5": 0.32, "Cl6": -0.27}, "work_function_eV": {"clean": 5.15, "with_it": 4.86}, "d_band_centre_of_the_bonded_atoms_when_clean_eV": -1.69, "largest_move_of_a_slab_atom_Å": 0.08, "wavenumbers_cm-1": "73i 55 70 98 108 115 196 296 314 339 345 735 961 1293 1324 1482 2455 2949", "structure_Å": "O1 0.00 0.00 2.08; C2 -0.77 0.83 2.63; H3 -0.66 0.97 3.72; O4 -1.67 1.54 2.07; H5 -1.36 3.72 1.43; Cl6 -0.87 4.90 1.77; Rh(s) 0.01 -0.35 0.04; Rh(s) -2.10 1.40 0.04; Rh(s) -0.34 5.63 -0.65"}}, "notes": ["HCl* has no energy, as it relaxed to Cl* + H*."], "doubts": ["Some of these results are doubtful; see the notes after them."], "notes_on_the_results": {"doubts": ["No minimum was found for HCl on this face, so the barrier leaves out the products. With HCl as a gas they lie 1.33 eV above the reactants in rev-vdW-DF2, and 0.45 eV above this top, so freeing it takes at least that much more."]}, "run_times": ["a search for a fragment's poses with the learned potential PET-MAD (77 atoms): 394 s on 16 vCPUs (AMD EPYC).", "a search for a step's saddles with the learned potential PET-MAD (78 atoms): 4,109 s on 16 vCPUs (AMD EPYC).", "rev-vdW-DF2 search for a saddle and its ends in our DFT code, with the learned potential PET-MAD choosing the steps, 2 runs (78 atoms): 295 to 355 s each on 16 vCPUs (AMD EPYC, Intel Xeon).", "rev-vdW-DF2 relaxation of a slab in our DFT code (72 atoms): 34 s on 16 vCPUs (AMD EPYC).", "rev-vdW-DF2 single point on a slab in our DFT code, with a search for lower electronic states, 3 runs (72 to 78 atoms): 25 to 1,152 s each on 16 vCPUs (AMD EPYC, Intel Xeon).", "r²SCAN+rVV10 single point on a slab in our DFT code, with a search for lower electronic states, 2 runs (72 to 78 atoms): 122 to 227 s each on 16 vCPUs (AMD EPYC).", "optB88-vdW single point on a slab in our DFT code, with a search for lower electronic states, 2 runs (72 to 78 atoms): 38 to 195 s each on 16 vCPUs (AMD EPYC, Intel Xeon).", "RPBE single point on a slab in our DFT code, with a search for lower electronic states, 2 runs (72 to 78 atoms): 29 to 41 s each on 16 vCPUs (AMD EPYC).", "searches for saddles and their ends with a learned potential, and not DFT (78 atoms): 34 s on one shared H100.", "rev-vdW-DF2 force constants of an adsorbate by finite differences in our DFT code (78 atoms): 1,969 s on 16 vCPUs (Intel Xeon)."]}